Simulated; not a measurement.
{"property": "core-level binding energies and their shifts (XPS)", "surface": "bare CoSi₂(111), ending in a Si–Co–Si trilayer", "species": "TiCl4 (titanium tetrachloride), after a reaction on the surface. It is split into Cl3Ti (bonded to the surface's Co and Si) and Cl (bonded to the surface's Co and Si). Within the adsorbate 1 Ti–Cl bond opened.", "structure_from": "r²SCAN+rVV10 in our DFT code relaxed it, after a search with a learned potential. That search was for the whole adsorbate and met this product on the way, so other products may lie lower, and the barrier to it wasn't calculated. In that functional it lies at -1.55 eV from the clean slab and the free adsorbate.", "series": ["Core levels of the products of the adsorption of compounds of Ti on bare CoSi₂(111), ending in a Si–Co–Si trilayer, changing the ligands", "Core levels of the products of the adsorption of the compounds MCl4 on bare CoSi₂(111), ending in a Si–Co–Si trilayer, changing the central atom M", "Core levels of the products of the adsorption of TiCl4 on bare silicides and aluminides, changing the compound"], "slab": "The slab was cut from the bulk crystal, with 3 Si–Co–Si trilayers. The lowest is held at the bulk's places. Here its cell has 54 Si, 27 Co, Ti and 4 Cl in all, on 1.10 nm², which makes 0.91 of the added species per nm².", "definition": "A binding energy is the energy that takes one electron out of that atom's core shell, with the other electrons relaxed and the nuclei held, as in the main line of an X-ray photoelectron spectrum (XPS). It counts from the Fermi level. For a shift from a gas, the clean face's work function is added. A shift is this line less the other, so that a positive one is a higher binding energy. Its initial-state part is the change in the depth of the shell's Kohn–Sham level without a hole, and its final-state part is the rest, which is negative where the hole is better screened. Satellites, multiplets and vibrations are left out.", "method": "Plane-wave PAW DFT in VASP 6.6.1, in r²SCAN, RPBE and PBEsol, all on that one structure, with a cutoff of 450 eV, real-space projectors, Gaussian smearing of 0.15 eV, a shifted 3×3 mesh, and the Coulomb kernel cut off across the vacuum. The PAW files are Si_GW, Co, Ti_sv and Cl_GW. Each energy is the difference of two self-consistent total energies, with and without the hole (ΔSCF). The hole is spherical and has no spin, and the rest of the core is frozen. The runs have no spin. The electron goes to the Fermi level. Our own classical correction, for a charge and its mirror image with the calculated dipole, takes out the repulsion of the hole's periodic images. Charges are Bader's, from critic2, and count the hole's own. They're only a rough guide to a shift, since a hole makes its atom's basin swell, and the border between two atoms of one element moves easily. So a species' gain of Bader electrons overstates what the hole draws from the slab, most of all where its atom is bonded to the surface. A bond here is a distance within about 0.4 Å of the sum of two covalent radii.", "scale": "The calculation gives only differences, so each functional is made to match one measured line of each element, which no shift depends on: Ti 2p3/2 at 453.8 eV from the Fermi level in titanium (as given by the X-Ray Data Booklet); Cl 2p3/2 at 207.39 eV in HCl gas (as given by Beach, 1985); Co 2p3/2 at 778.06 eV from the Fermi level in CoTe₂ (as given by Shelke et al., 2025); Si 2p3/2 at 107.1 eV in SiH4 gas (our estimate from the 107.3 eV that Ozaki et al., 2016 give for Si 2p, which we take for the doublet's centre).", "known_errors": "Our lab check was on faces of metals, clean and with atoms or small molecules. r²SCAN missed 19 measured shifts of the substrate's own top atoms by 0.07 eV on average, or 20% of their mean size (RPBE by 0.06 eV and PBEsol by 0.06 eV), and by 0.1 at most, and had the right sign in 15 of the 15 of 0.2 eV or more. It missed 34 binding energies by 0.20 eV on average, or 0.05% (RPBE by 0.26 eV and PBEsol by 0.27 eV), and by 0.7 at most. In a change of those from one species or surface to another it missed by 0.29 eV, or 23% of the changes' mean size. That met our own marks. It had no case like this one, with such a species on this sort of substrate, so these values' errors may be larger. A transition metal's own line in a compound is less sure: r²SCAN missed 6 measured shifts of Ti, Cr, Fe and Co between gases by 0.45 eV on average, or 18% (HSE06 by 0.30 eV). The scale of Ti and Co is set in a metallic crystal, and carries over to other materials less well. On such scales r²SCAN's binding energies of gases were off from measurements by -0.1 to +0.1 eV for Sn, -1.2 to -0.3 eV for Ti, -1.1 to -0.3 eV for Cr, +0.3 to +0.4 eV for Fe and +0.2 to +0.9 eV for Co (at most 0.3%), and no other element was tested. A distance between such a line and another element's has that error too, and shifts between like compounds should be surer. On the molecules by which we chose the PAW files, r²SCAN's shifts differed on average from those of all-electron PySCF, whose whole core relaxes, by 0.09 eV for Ti (3%; 3 molecules; 0.10 eV in the final-state part alone), 0.09 eV for Cl (3%; 7 molecules; 0.03 eV in the final-state part alone), 0.04 eV for Co (5%; 2 molecules; 0.17 eV in the final-state part alone) and 0.18 eV for Si (7%; 6 molecules; 0.11 eV in the final-state part alone). In tests on Al, Cu or Ru, a line moved by 0.02 eV on average and 0.07 at most with the holes twice as far apart, at the same coverage (6 holes, in PBEsol); by 0.01 eV on average and 0.02 at most with a finer k-mesh (6 holes, in PBEsol); by 0.04 eV on average and 0.14 at most with a cutoff of 600 eV and exact projectors (6 holes, in r²SCAN). At the top of a tall species the holes' distance moved one by 0.11 eV. No thicker slab of a metal was tested. No shift of a surface species from a free molecule was checked against measurements, and such a one also has the error of the face's vacuum level. The lines are for this coverage, and include the field of the species in the other cells. In three PBEsol tests outside metals, a quarter of the coverage moved a line by 0.14 to 0.37 eV, or 14 to 27% of the species' change to the vacuum level. A line also depends on its structure: bonds 0.02 Å shorter moved one molecule's Hf 4f by 0.22 eV.", "not_calculated": "The lines of 3 further sorts of atom in or beside the species.", "substrate": {"about": "Its own lines are of a hole in a supercell of 81 atoms of the bulk crystal, at the slab's calculated lattice. The scales' crystals have lattices of their own, so even a pure metal's line can differ a little from the one that sets its scale.", "binding_energy_eV": {"Co 2p3/2": {"r²SCAN": 778.54, "RPBE": 778.61, "PBEsol": 778.59}, "Si 2p3/2": {"r²SCAN": 99.39, "RPBE": 99.5, "PBEsol": 99.58}}, "clean_face's_work_function_eV": {"r²SCAN": 5.29, "RPBE": 5.06, "PBEsol": 5.2}, "work_function_with_the_species_in_r²SCAN_eV": 5.34}, "lines": [{"line": "Ti 2p3/2", "atom": "Ti1", "which_is": "Ti in Cl3Ti, bonded to 3 Cl, and to 4 Si and 3 Co of the surface", "atoms_like_it_with_itself": 1, "bond_lengths_ang": {"Cl": [2.23, 2.49, 2.51], "surface Si": [2.54, 2.65, 2.76, 2.82], "surface Co": [2.73, 2.75, 3.07]}, "height_over_the_clean_face's_outermost_heavy_atom_ang": 1.3, "doubt": "So cases with and without spin compare poorly.", "binding_energy_eV": {"RPBE": 454.75, "PBEsol": 454.74}, "shifts": [{"from": "free TiCl4's Ti bonded to 4 Cl", "eV": {"RPBE": -4.79, "PBEsol": -4.61}, "initial-state_part_in_r²SCAN_eV": -1.13, "final-state_part_in_r²SCAN_eV": -3.75}], "in_r²SCAN": {"bader_charge_without_and_with_the_hole_e": [1.64, 1.25], "species'_gain_of_bader_electrons_with_the_hole": 1.31, "correction_for_the_hole's_images_already_included_eV": 0.0}}, {"line": "Cl 2p3/2", "atom": "Cl2", "which_is": "Cl, bonded to Si and Co of the surface", "atoms_like_it_with_itself": 1, "bond_lengths_ang": {"surface Si": [2.13], "surface Co": [2.4]}, "height_over_the_clean_face's_outermost_heavy_atom_ang": 1.7, "binding_energy_eV": {"r²SCAN": 198.92, "RPBE": 198.93, "PBEsol": 198.98}, "shifts": [{"from": "free TiCl4's Cl bonded to Ti", "eV": {"r²SCAN": -1.82, "RPBE": -1.92, "PBEsol": -1.85}, "initial-state_part_in_r²SCAN_eV": 0.74, "final-state_part_in_r²SCAN_eV": -2.56}], "in_r²SCAN": {"bader_charge_without_and_with_the_hole_e": [-0.66, -0.09], "species'_gain_of_bader_electrons_with_the_hole": 0.51, "correction_for_the_hole's_images_already_included_eV": -0.01}}, {"line": "Cl 2p3/2", "atom": "Cl3", "which_is": "Cl in Cl3Ti, bonded to Ti, and to Si of the surface", "atoms_like_it_with_itself": 2, "bond_lengths_ang": {"Ti": [2.51], "surface Si": [2.22]}, "height_over_the_clean_face's_outermost_heavy_atom_ang": 2.2, "binding_energy_eV": {"r²SCAN": 198.71, "RPBE": 198.72, "PBEsol": 198.77}, "shifts": [{"from": "free TiCl4's Cl bonded to Ti", "eV": {"r²SCAN": -2.03, "RPBE": -2.14, "PBEsol": -2.06}, "initial-state_part_in_r²SCAN_eV": 0.48, "final-state_part_in_r²SCAN_eV": -2.51}], "in_r²SCAN": {"bader_charge_without_and_with_the_hole_e": [-0.69, -0.08], "species'_gain_of_bader_electrons_with_the_hole": 0.57, "correction_for_the_hole's_images_already_included_eV": -0.01}}, {"line": "Cl 2p3/2", "atom": "Cl4", "which_is": "Cl in Cl3Ti, bonded to Ti", "atoms_like_it_with_itself": 1, "bond_lengths_ang": {"Ti": [2.23]}, "height_over_the_clean_face's_outermost_heavy_atom_ang": 3.2, "binding_energy_eV": {"r²SCAN": 197.73, "RPBE": 197.8, "PBEsol": 197.86}, "shifts": [{"from": "free TiCl4's Cl bonded to Ti", "eV": {"r²SCAN": -3.01, "RPBE": -3.06, "PBEsol": -2.97}, "initial-state_part_in_r²SCAN_eV": -0.71, "final-state_part_in_r²SCAN_eV": -2.3}], "in_r²SCAN": {"bader_charge_without_and_with_the_hole_e": [-0.55, 0.02], "species'_gain_of_bader_electrons_with_the_hole": 0.7, "correction_for_the_hole's_images_already_included_eV": -0.06}}, {"line": "Co 2p3/2", "atom": "Co5", "which_is": "surface Co bonded to 7 Si, and to Cl and Ti of the species", "atoms_like_it_with_itself": 1, "bond_lengths_ang": {"Si": "2.29 to 2.51", "species Cl": [2.4], "species Ti": [2.75]}, "height_over_the_clean_face's_outermost_heavy_atom_ang": -0.4, "binding_energy_eV": {"r²SCAN": 778.45, "RPBE": 778.48, "PBEsol": 778.49}, "shifts": [{"from": "the substrate's own line", "eV": {"r²SCAN": -0.09, "RPBE": -0.12, "PBEsol": -0.1}, "initial-state_part_in_r²SCAN_eV": 0.14, "final-state_part_in_r²SCAN_eV": -0.23}], "in_r²SCAN": {"bader_charge_without_and_with_the_hole_e": [-0.75, -0.51], "correction_for_the_hole's_images_already_included_eV": 0.0}}, {"line": "Si 2p3/2", "atom": "Si6", "which_is": "surface Si bonded to 3 Co and Si, and to Cl and Ti of the species", "atoms_like_it_with_itself": 1, "bond_lengths_ang": {"Co": [2.22, 2.26, 2.29], "Si": [2.52], "species Cl": [2.22], "species Ti": [2.76]}, "height_over_the_clean_face's_outermost_heavy_atom_ang": 0.0, "binding_energy_eV": {"r²SCAN": 99.61, "RPBE": 99.68, "PBEsol": 99.76}, "shifts": [{"from": "the substrate's own line", "eV": {"r²SCAN": 0.22, "RPBE": 0.18, "PBEsol": 0.19}, "initial-state_part_in_r²SCAN_eV": 0.26, "final-state_part_in_r²SCAN_eV": -0.04}], "in_r²SCAN": {"bader_charge_without_and_with_the_hole_e": [0.81, -0.12], "correction_for_the_hole's_images_already_included_eV": 0.0}}, {"line": "Si 2p3/2", "atom": "Si7", "which_is": "surface Si bonded to 3 Co and 2 Si, and to Cl and Ti of the species", "atoms_like_it_with_itself": 1, "bond_lengths_ang": {"Co": [2.21, 2.27, 2.28], "Si": [2.53, 2.54], "species Cl": [2.22], "species Ti": [2.65]}, "height_over_the_clean_face's_outermost_heavy_atom_ang": -0.1, "binding_energy_eV": {"r²SCAN": 99.57, "RPBE": 99.63, "PBEsol": 99.72}, "shifts": [{"from": "the substrate's own line", "eV": {"r²SCAN": 0.18, "RPBE": 0.14, "PBEsol": 0.14}, "initial-state_part_in_r²SCAN_eV": 0.18, "final-state_part_in_r²SCAN_eV": 0.0}], "in_r²SCAN": {"bader_charge_without_and_with_the_hole_e": [0.77, -0.16], "correction_for_the_hole's_images_already_included_eV": 0.0}}, {"line": "Si 2p3/2", "atom": "Si8", "which_is": "surface Si bonded to 4 Co and Si, and to Ti of the species", "atoms_like_it_with_itself": 1, "bond_lengths_ang": {"Co": [2.25, 2.28, 2.3, 2.32], "Si": [2.55], "species Ti": [2.82]}, "height_over_the_clean_face's_outermost_heavy_atom_ang": -1.5, "binding_energy_eV": {"r²SCAN": 99.53, "RPBE": 99.62, "PBEsol": 99.7}, "shifts": [{"from": "the substrate's own line", "eV": {"r²SCAN": 0.14, "RPBE": 0.13, "PBEsol": 0.12}, "initial-state_part_in_r²SCAN_eV": 0.15, "final-state_part_in_r²SCAN_eV": -0.01}], "in_r²SCAN": {"bader_charge_without_and_with_the_hole_e": [0.63, -0.42], "correction_for_the_hole's_images_already_included_eV": 0.0}}], "agreement_of_the_functionals": {"shifts_whose_sign_they_agree_on": 7, "shifts_whose_sign_they_disagree_on": 0, "other_shifts_within_0.1_eV_of_zero_in_one_or_more": 1, "their_mean_span": "0.09 eV, or 6% of the shifts' mean size"}, "clean_face's_top_atoms'_binding_energies_in_r²SCAN_eV": ["Si bonded to 3 Co and 3 Si, 0.0 Å deep: 98.54", "Co bonded to 7 Si, 0.7 Å deep: 778.24", "Si bonded to 4 Co and 3 Si, 1.4 Å deep: 99.23", "Si bonded to 4 Co, 2.9 Å deep: 99.33"], "structure": {"about": "In Å, with z along the outward normal. The atoms with lines are numbered, and the rest of the species and the slab's nearest atoms follow.", "cell_ang": [[11.259, 0.0, 0.0], [-5.629, 9.75, 0.0], [0.0, 0.0, 21.0]], "atoms": ["Ti1 0.00 0.00 0.00", "Cl2 -3.00 -1.54 0.36", "Cl3 -1.75 1.58 0.86", "Cl4 0.09 -1.16 1.91", "Co5 -1.95 -0.92 -1.71", "Si6 -2.02 1.33 -1.33", "Si7 1.85 1.28 -1.40", "Si8 -0.17 0.08 -2.82", "Cl 1.83 1.48 0.81", "Si -3.97 -2.12 -1.45", "Co 3.66 2.29 -2.15", "Co -3.88 2.28 -2.09", "Co -0.17 0.08 -5.06", "Co -0.10 2.24 -2.10", "Co 1.70 -0.92 -1.94", "Si -0.04 -2.19 -1.30", "Si -3.85 0.09 -2.74", "Si -2.00 -3.10 -2.76", "Si -2.02 -0.98 -4.22", "Si -1.99 3.38 -2.80", "Si 1.75 3.37 -2.83", "Si 3.60 0.09 -2.80", "Si 1.73 -0.98 -4.28", "Si -0.14 2.27 -4.37"]}, "run_times": ["the ground state of a slab in VASP, in PBEsol and then RPBE and then r²SCAN (86 atoms): 2,271 s on 16 vCPUs (AMD EPYC).", "a core hole of a slab in VASP, in PBEsol and then RPBE and then r²SCAN, 8 runs (86 atoms): 1,065 to 1,926 s each on 16 vCPUs (AMD EPYC, Intel Xeon)."]}